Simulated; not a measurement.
{"film": "amorphous In–Ga oxide (In:Ga = 2:1)", "defect": "one added H", "method": "Plane-wave PAW DFT in VASP 6.6.1, with the potentials In_d, Ga_d_GW, Zn, O and H, at 450 eV, in a periodic amorphous cell of about 72 metal atoms, made self-consistent at the one k-point (¼, ¼, ¼). Each run begins with a rough one in PBEsol, which in a charged cell gives a BRMIX warning, as it starts from neutral atoms. Every run is a single point at a structure that r²SCAN relaxed in our DFT code, in a cell that a learned potential had quenched. A defect's structure is a minimum from a search about one site. It needn't be the lowest there, nor its charge the stable one. The cell has one defect for about 100 O, and a uniform background cancels any charge. Its O are matched to the perfect film's by the least movement, which also names any vacant site, and a distance from the defect is from the nearest of that site and its H. r²SCAN and LAK are meta-GGAs, and HSE06 is a screened hybrid. A quadrupole coupling, as NMR sees it, is C_Q = eQV_zz/h, where V_zz is the largest principal value in size of the electric field gradient at the nucleus, with the atoms at rest and no spin. η is that tensor's asymmetry, from 0 to 1, and near 1 the sign of C_Q means little. Q is 2.85783 for ²H, −25.58 for ¹⁷O, 772 for ¹¹⁵In, 107 for ⁷¹Ga and 122 for ⁶⁷Zn, in mb (Pyykkö, Mol. Phys. 116, 1328, 2018), the last good to 8%. The cores are frozen, so their polarisation is left out. The atoms described are any H, any hydroxyl's O, the nearest metal to any H on metal and, where electrons are trapped, the nearby metal or pair of metals whose spheres gain most s electrons in r²SCAN. Beside an H, those must also match the metals that hold the electrons in our DFT code. If that leaves no O or no metal, the most changed one is added, which is that within 4 Å whose 1s level the defect moves most, up or down. In, Ga and Zn count as bonded to O within 2.65, 2.35 and 2.5 Å, and to H within 2.45, 2.2 and 2.25, and H to O within 1.3.", "film's_making": "The film is modelled by 8 cubic, periodic and stoichiometric cells of 180 atoms, with no surface and no hydrogen of their own. A learned potential cooled each from a melt, at 10 K/ps from 1,900 to 700 K, at no pressure. r²SCAN relaxed the cells to zero pressure, though a cube keeps a shear stress of about 1 GPa, and aged them: it put a vacancy (neutral, and +2) or a proton at each O, or a hydride beside each metal atom, relaxed, undid that and relaxed again, and kept any form that was over 0.04 eV lower with no O–O or metal–metal bond. A wider search can still find lower ones. A sputtered or ALD film isn't made so, and its structure may differ.", "known_errors": "Against PySCF's r²SCAN with all electrons in 11 small molecules, the gradients at In, Ga and Zn were on average 10 to 12% too small with the usual potentials, and 2 to 4% with semicore ones, which free the next s and p shells. With either they were about 4% too small at O, and 3% too large at H. In four cells of amorphous InGaZnO₄, semicore potentials raised In's by 10%, Ga's by 9% and Zn's by 4%. No value here is corrected for that. In five defects' cells with the usual potentials, a cutoff of 600 eV or four k-points moved an element's in r²SCAN by under 1% on average. No larger cell was tried, and no second code has repeated a film.", "lab_check": "Against seven measured couplings of Zn, Ga and O in crystalline oxides and hydroxides, r²SCAN's median miss was 20%, which misses our bar of 15%, LAK's 20% and HSE06's 18%. r²SCAN's were 20 to 26% too small at three Ga, 43% at the one Zn, and up to 17% too large at three O. With semicore potentials, which we tried afterwards, its median miss was 18%. We found none at In or H, or in a film.", "series": "Quadrupole couplings: added H atoms in amorphous In–Ga oxide (In:Ga = 2:1)", "cell": {"name": "cell 1, site 125", "atoms_with_no_defect": "In48 Ga24 O108", "side_Å": 13.25, "film's_density_g/cm³": 6.44}, "charge": "−1", "hydrogen_is": "H on metal", "atoms_within_4_Å_of_the_defect_or_described_below,_by_their_numbers_in_this_cell,_xyz_in_Å": "H 180: 0.00 0.00 0.00; Ga 62: -0.91 0.36 -1.52; In 42: 1.52 -0.83 0.59; O 125: -2.44 0.22 -0.28; O 114: -0.69 2.22 -0.97; O 173: 0.22 -2.61 0.23; O 82: 2.56 0.76 -0.34; O 110: 0.80 0.22 -2.58; O 169: -1.23 -1.46 -2.14; In 35: -0.54 2.61 1.08; O 163: -1.50 -0.90 2.30; O 91: 1.12 1.85 2.05; Ga 57: -1.26 -2.43 1.28; Ga 48: 2.21 1.27 -2.08; O 126: 1.71 -1.15 2.61; In 13: 0.43 -2.74 -1.88; O 75: 2.56 -2.01 -1.00; O 74: -1.90 1.81 2.47; Ga 54: -3.52 -1.31 -0.18; Ga 67: -3.01 0.33 2.25; In 20: 0.05 -0.62 3.73; In 41: 2.79 2.51 0.74; O 178: -2.24 0.94 -2.96", "about_this_form": ["This form came from a search for H on metal, which usually isn't the lowest at this charge: in r²SCAN a hydroxyl beside a metal–metal bond is often lower."], "nuclei": [{"nucleus": "²H of atom 180", "is": "an H on metal", "neighbours_(and_how_many_O_each_metal_has)": "Ga at 1.81 Å (5 O), In at 1.83 Å (4 O); nearest O at 2.46 and 2.52 Å", "C_Q_MHz": {"r²SCAN": 0.068, "LAK": 0.07, "HSE06": 0.07}, "η": {"r²SCAN": 0.16, "LAK": 0.15, "HSE06": 0.17}}, {"nucleus": "¹⁷O of atom 126", "is": "the most changed O within 4 Å", "neighbours_(and_how_many_O_each_metal_has)": "In at 2.06 Å (4 O), In at 2.06 Å (4 O), In at 2.39 Å (6 O)", "from_the_defect_Å": 3.32, "in_the_perfect_film": "In at 2.02 Å (4 O), In at 2.06 Å (6 O), In at 2.39 Å (6 O)", "moved_from_there_Å": 0.2, "in_the_perfect_film_in_r²SCAN": {"C_Q_MHz": 5.52, "η": 0.81}, "C_Q_MHz": {"r²SCAN": 5.95, "LAK": 5.54, "HSE06": 6.27}, "η": {"r²SCAN": 0.71, "LAK": 0.73, "HSE06": 0.7}}, {"nucleus": "⁷¹Ga of atom 62", "is": "the nearest metal to an H on metal", "neighbours": "O at 1.95, 1.96, 1.97, 2.01 and 2.05 Å; H at 1.81 Å; nearest metal In at 3.12 Å", "from_the_defect_Å": 1.81, "in_the_perfect_film": "O at 1.92, 1.93, 1.94, 1.95 and 1.97 Å; nearest metal In at 3.09 Å", "moved_from_there_Å": 0.19, "in_the_perfect_film_in_r²SCAN": {"C_Q_MHz": 21.2, "η": 0.32}, "C_Q_MHz": {"r²SCAN": 12.1, "LAK": 12.1, "HSE06": 12.8}, "η": {"r²SCAN": 0.86, "LAK": 0.88, "HSE06": 0.85}}], "other_atoms_within_4_Å": {"columns": "the atom (and its neighbours), its distance from the defect in Å, C_Q in MHz in the perfect film in r²SCAN, the same here in r²SCAN, LAK and HSE06, and η here in r²SCAN", "rows": ["In 42 (4 O and 1 H, was 6 O) 1.83 228 -192 -190 -203 0.72", "O 125 (InGa2) 2.46 2.57 2.50 2.34 2.63 0.58", "O 114 (In2Ga) 2.52 5.43 4.85 4.49 5.13 0.26", "O 173 (In2Ga) 2.63 5.23 -3.96 -3.71 -4.16 0.95", "O 82 (In2Ga) 2.69 5.51 4.79 4.49 5.01 0.44", "O 110 (InGa2) 2.71 3.87 4.67 4.35 4.89 0.45", "O 169 (In2Ga) 2.86 4.08 4.69 4.39 4.92 0.46", "In 35 (5 O) 2.87 264 273 269 286 0.30", "O 163 (InGa2) 2.89 5.81 6.12 5.71 6.34 0.09", "O 91 (In3) 2.98 -2.99 -2.69 -2.46 -2.88 0.92", "Ga 57 (4 O) 3.02 -8.9 -10.6 -10.8 -11.0 0.71", "Ga 48 (4 O) 3.29 19.3 22.5 22.4 23.2 0.44", "In 13 (6 O) 3.35 190 186 184 198 0.45", "O 75 (In3Ga) 3.40 -2.63 3.13 2.91 3.27 0.57", "O 74 (In2Ga) 3.61 4.57 4.60 4.30 4.78 0.46", "Ga 54 (4 O) 3.76 -15.8 16.4 16.4 16.9 0.66", "Ga 67 (5 O) 3.77 -22.1 -23.4 -23.7 -24.4 0.14", "In 20 (4 O) 3.78 -376 -329 -326 -349 0.57", "In 41 (6 O) 3.83 92 103 101 108 0.15", "O 178 (In3Ga) 3.83 -1.36 -1.50 -1.35 -1.63 0.59"]}, "run_times": ["r²SCAN ground state, with core levels and field gradients, in VASP, 2 runs (180 to 181 atoms): 719 to 1,201 s each on 16 vCPUs (AMD EPYC, Intel Xeon).", "LAK ground state, with core levels and field gradients, in VASP (181 atoms): 1,397 s on 16 vCPUs (AMD EPYC).", "HSE06 ground state, with core levels and field gradients, in VASP (181 atoms): 3,596 s on 16 vCPUs (Intel Xeon)."]}